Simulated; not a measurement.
{"formula": "PtC4O2N2H10Cl2", "space_group": "P-1", "property": "spin–orbit splittings at the band edges", "method": {"name": "r²SCAN with spin–orbit coupling", "program": "dft", "known_error": "In our tests on 11 semiconductors with no atom heavier than tellurium, r²SCAN's split-off energies were typically 5% under the measured ones (in Carrier and Wei, arXiv:cond-mat/0403409), while its gaps are usually too narrow, and its spin splittings have had only one test against measurement (Sakano et al., arXiv:1205.3005)."}, "notes": ["The bands, and so the gap, were made self-consistent with spin–orbit coupling, with no atom moved.", "The crystal has an inversion, which with time reversal keeps every level twofold, so no band's spins are split.", "Coordinates of k are in the reciprocal axes of the conventional cell.", "The remaining notes are on the crystal's structure and ground state.", "In a crystal of molecules, the gap in r²SCAN+rVV10 was typically 35 to 45% narrower than by G₀W₀ in our tests.", "With spin–orbit coupling a gap in r²SCAN+rVV10 is usually too narrow, so it needn't be nearer the real one than the gap without."], "caution": "The crystal's structure or ground state is in some doubt; see the notes after the results.", "structure": {"cell": {"a": 3.906, "b": 6.787, "c": 8.593, "alpha": 76.7, "beta": 83.72, "gamma": 79.06}, "sites": [["N", "2i", 0.171, 0.8996, 0.8005], ["H", "2i", 0.0648, 0.7938, 0.5101], ["H", "2i", 0.0604, 0.3473, 0.1482], ["H", "2i", 0.1642, 0.5313, 0.6098], ["H", "2i", 0.4872, 0.6941, 0.5738], ["H", "2i", 0.4401, 0.1128, 0.7399], ["Pt", "1a", 0, 0, 0], ["C", "2i", 0.0987, 0.742, 0.7614], ["C", "2i", 0.2113, 0.6855, 0.6052], ["O", "2i", 0.3666, 0.0169, 0.6845], ["Cl", "2i", 0.3039, 0.706, 0.1523]], "relaxed_in": "r²SCAN+rVV10", "starting_structure": "a measured one from the Crystallography Open Database"}, "values": {"r²SCAN_gap_without_the_coupling_eV": 3.09, "r²SCAN_gap_with_the_coupling_eV": 2.84, "valence_top_at": "zone-boundary point k = (0.5, 0.5, 0.5)", "conduction_bottom_at": "near k = (0.46, −0.25, 0.12)", "valence_spin_splitting_meV": 0, "valence_spin_splitting_coefficient_α_eV_Å": 0, "conduction_spin_splitting_meV": 0, "conduction_spin_splitting_coefficient_α_eV_Å": 0}, "ground_state": {"method": "r²SCAN+rVV10", "program": "dft", "energy_above_hull_meV_per_atom": 352, "magnetic_order": "none"}, "notes_on_the_results": {"notes": ["Without the coupling, neither edge is a threefold level that lies clear of the other bands, so no split-off energy is given.", "The remaining notes are on the crystal's structure and ground state.", "Its volume ends 5% smaller and its cell's a ends 7% shorter than in the measured structure from which it began. The calculation leaves out thermal and zero-point expansion."]}, "run_times": {"this_property": ["r²SCAN single point (21 atoms, 48 k-points): 7 s on 4 vCPUs (AMD EPYC).", "r²SCAN single point (21 atoms, 192 k-points): 12 s on 16 vCPUs (AMD EPYC).", "r²SCAN single point with band energies, 3 runs (21 atoms, 48 k-points): from 5 s (bands at 60 k-points) to 9 s (bands at 165 k-points) on 16 vCPUs (AMD EPYC), summing to 22 s.", "r²SCAN+SOC single point with band energies (21 atoms, 48 k-points, with a search for the band edges over many further k-points): 14 s on 16 vCPUs (AMD EPYC).", "Together these used 13 vCPU-minutes."]}}